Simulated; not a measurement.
{"formula": "V5Cr4Ni", "space_group": "P4/mmm", "property": "orbital make-up of the electronic states", "method": {"name": "r²SCAN, with Löwdin's projections of the states", "program": "our DFT code", "known_error": "In our tests on 61 crystals, our DFT code and VASP agreed within 0.05 eV on a centre and 1 point on a share nine times in ten, but another choice of orbitals often changes a share by 10 to 60% of itself, and typically moves a centre by 0.1 eV, or by 0.3 for an early metal's d and 0.7 for a metal's p."}, "notes": ["Our DFT code projects the states on free atoms' orbitals, made orthogonal by Löwdin's method, and our own script averages over energy, so counts and shares are approximate.", "A shell's centre is the mean energy of the middle 80% of its filled states, over all its element's atoms, and its marks are the means around their 10% and 90% points. Its count includes its share of the bonds, so a formally empty shell has one too.", "Energies are from the Fermi level, and states are counted down to −12 eV, or −17 for V 3d and Cr 3d. A shell may have gaps between its marks, so its centre is a mean and needn't be a level. Weight in a distant band can pull a mark far out, and the centre too.", "Densities of states are of both spins, and are converged to about 5%, except beside narrow peaks and in dips. Those at the Fermi level are averaged over about 0.1 eV, so beside a steep edge they take in its tail.", "The rest of the states lies in shells that aren't named, such as most elements' outer s, or in no orbital, as between the atoms. Most metals' empty p shells aren't projected on, so their neighbours' counts and shares take in part of that weight.", "The remaining notes are on the crystal's structure and ground state.", "r²SCAN puts the magnetic metals Cr, Fe and Co too low in energy beside many of their compounds, so one that has been made can seem unstable, most of all where that element is among its competing phases.", "r²SCAN can give a metal moments that are too large, or that the real one lacks, and can choose the wrong order."], "values": {"filled_shells": {"V 3d": {"electrons_per_atom": 3.9, "centre_eV": -1.71, "lower_mark_eV": -3.5, "upper_mark_eV": -0.4}, "Cr 3d": {"electrons_per_atom": 5.2, "centre_eV": -1.68, "lower_mark_eV": -3.2, "upper_mark_eV": -0.5}, "Ni 3d": {"electrons_per_atom": 8.7, "centre_eV": -2.67, "lower_mark_eV": -3.9, "upper_mark_eV": -1.2}}, "states_at_the_fermi_level_per_eV_per_atom": 0.82, "mean_states_per_eV_per_atom_in_ranges_from_the_fermi_level": {"−1.5 to 0 eV": 1.47, "−0.3 to 0 eV": 1.03, "0 to 0.3 eV": 0.65, "0 to 1.5 eV": 0.64}, "shares_at_the_fermi_level_percent": {"V 3d": 53, "Cr 3d": 25, "Ni 3d": 6, "the rest": 16}, "states_at_the_fermi_level_per_eV_per_atom_of_its_element": {"V 3d": 0.86, "Cr 3d": 0.51, "Ni 3d": 0.51}}, "structure": {"cell": {"a": 2.948, "c": 14.497}, "sites": [["V", "1a", 0, 0, 0], ["V", "2g", 0, 0, 0.2026], ["V", "2g", 0, 0, 0.4006], ["Cr", "2h", 0.5, 0.5, 0.1013], ["Cr", "2h", 0.5, 0.5, 0.3043], ["Ni", "1d", 0.5, 0.5, 0.5]], "relaxed_in": "r²SCAN", "starting_structure": "a calculated one from the Alexandria database"}, "ground_state": {"method": "r²SCAN", "program": "our DFT code", "energy_above_hull_meV_per_atom": 55, "magnetic_order": "ferrimagnetic"}, "notes_on_the_results": {"notes": ["Within 1.5 eV of the Fermi level the density of states, per eV and atom and averaged over about 0.1 eV, is highest (1.86) at −1.10 eV. Within 1.5 eV of the Fermi level it is lowest (0.43) at +1.25 eV."]}, "run_times": {"this_property": ["Our DFT code, r²SCAN single point with density of states (10 atoms, 432 k-points, 2,420-point k-mesh for the density of states, spin-polarised): 51 s on 16 vCPUs (AMD EPYC)."]}}